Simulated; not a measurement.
{"material": "amorphous Mo₇₇Cu₂₃", "nominal_atomic_percent": {"Cu": 23.0, "Mo": 77.0}, "how_its_cells_were_made": "The learned potential PET-MAD-S 1.6 cooled 6 melts of about 100 atoms (starting temperature 1800 to 2100 K) at 14 to 51 K/ps, with its pressure corrected to DFT's, to 45% of their starting temperature, and then to 300 K in a few ps. VASP, in r²SCAN at one k-point, without spin, then relaxed each glass's atoms and volume at 0 K. So fast a quench leaves more disorder than a real glass has, and the composition may really crystallise or unmix.", "cell": "Number 6 of 6. One cell's values scatter about the glass's.", "atoms_in_the_cell": {"Cu": 24, "Mo": 79}, "structure": {"method": "A learned potential's quench, relaxed in r²SCAN by VASP.", "cubic_cell_side_angstrom": 11.59, "positions_angstrom": {"Cu": [[5.28, 1.7, 6.58], [5.06, 10.68, 3.91], [5.04, 8.5, 2.86], [2.62, 11.56, 3.95], [7.4, 0.43, 9.21], [7.29, 1.26, 4.66], [7.34, 3.22, 3.36], [3.23, 10.05, 2.29], [6.64, 9.61, 8.01], [0.11, 11.16, 3.43], [6.15, 2.63, 8.62], [7.71, 1.39, 7.06], [5.25, 0.01, 8.29], [6.44, 11.02, 5.98], [1.37, 10.77, 5.78], [9.4, 0.33, 5.36], [5.28, 8.45, 6.6], [9.56, 4.15, 10.46], [3.78, 2.17, 8.54], [8.23, 9.8, 5.0], [4.96, 6.31, 2.32], [0.85, 6.29, 8.02], [6.56, 8.17, 4.72], [8.31, 3.61, 8.27]], "Mo": [[6.92, 5.59, 4.21], [0.98, 1.98, 8.29], [10.68, 8.71, 11.33], [9.3, 1.01, 2.9], [11.12, 4.01, 8.47], [3.16, 10.77, 11.29], [11.3, 4.77, 0.86], [6.31, 7.45, 0.24], [4.53, 6.43, 4.81], [11.19, 6.37, 10.3], [3.77, 8.39, 0.15], [11.59, 2.46, 11.17], [3.65, 6.73, 7.28], [10.64, 9.62, 5.7], [2.68, 6.77, 9.69], [5.45, 7.36, 9.36], [8.93, 10.59, 7.55], [2.4, 4.29, 7.64], [9.27, 7.42, 4.37], [1.91, 6.34, 5.44], [6.43, 1.71, 1.66], [10.15, 2.2, 6.96], [11.38, 11.06, 7.87], [8.34, 9.22, 0.71], [9.13, 5.08, 2.75], [7.42, 2.65, 10.81], [1.53, 6.72, 0.42], [6.53, 5.85, 7.24], [7.59, 7.52, 2.46], [9.31, 4.93, 6.04], [4.82, 3.25, 11.35], [2.03, 4.21, 10.23], [4.26, 5.62, 11.59], [6.83, 4.82, 1.29], [3.22, 8.86, 4.92], [6.9, 3.7, 5.92], [0.47, 11.45, 10.46], [2.41, 11.34, 8.45], [3.89, 9.33, 8.87], [8.17, 7.98, 9.53], [9.34, 5.97, 8.5], [3.9, 10.87, 6.3], [5.25, 0.8, 10.71], [2.36, 3.46, 1.08], [4.8, 1.64, 4.15], [2.63, 1.65, 6.17], [9.74, 1.58, 9.64], [1.43, 0.73, 1.51], [7.94, 0.29, 0.14], [1.31, 9.04, 9.94], [4.82, 3.79, 2.69], [2.48, 7.52, 2.64], [0.7, 3.9, 5.62], [10.7, 8.46, 8.39], [0.03, 2.97, 2.66], [3.99, 1.04, 1.67], [9.46, 10.52, 10.01], [9.61, 3.08, 4.44], [6.24, 9.95, 10.45], [11.47, 5.66, 3.76], [1.77, 8.71, 7.16], [0.26, 1.44, 5.15], [8.36, 7.84, 6.85], [11.02, 7.02, 6.16], [10.77, 7.3, 1.88], [5.65, 10.32, 1.23], [2.42, 5.0, 3.13], [2.58, 1.65, 10.72], [9.14, 2.88, 1.13], [1.01, 9.54, 1.23], [7.46, 10.91, 2.82], [4.06, 4.08, 5.67], [2.45, 2.5, 3.64], [9.82, 9.58, 2.77], [4.66, 4.67, 8.84], [10.53, 0.16, 0.91], [6.89, 5.21, 10.04], [8.79, 6.26, 0.14], [0.67, 8.6, 4.06]]}}, "density": {"method": "The volume that VASP's r²SCAN gave after the learned potential's quench.", "known_error": "Against 31 measured amorphous metals it was 3% high on average, and its root-mean-square error in a change was 9%.", "g_per_cm3": 9.71}, "resistivity": {"method": "Calculated by the Kubo–Greenwood formula, in r²SCAN without spin, by our plane-wave PAW DFT code, at 500 eV on a shifted 3×3×3 mesh. The formula's delta function is broadened to a half-width of 0.1 eV at 1/e of its height. The conductivity is averaged over the axes. The structure is VASP's relaxed one, with no thermal motion, so the temperature enters only by the Fermi function. Spin–orbit coupling, localisation beyond the cell, and a real sample's impurities, voids and surfaces are left out.", "known_error": "It narrowly missed our bar on 93 measured amorphous metals with under 40% of Mn, Fe and Co. It was about 10% low on average, and the root-mean-square error of the logarithm was 26% (32% among films), against 53% for one constant. By a split made afterwards, the 71 that are based on transition metals give 21% against 28%, with 83% of clearly different pairs in the right order, where our bar is 85%. All ten that measure over 300 µΩ cm came out at 0.4 to 0.7 of that. Only one of the 93 held nitrogen, and none was a boride or phosphide of an early transition metal.", "cautions": ["Some of these results are doubtful; see the notes after them."], "at_300_k_microohm_cm": 122.0, "at_other_broadenings_microohm_cm": {"0.05 eV": 124.0, "0.2 eV": 117.0, "0.4 eV": 112.0}, "notes_on_the_results": {"cautions": ["In this cell, the program found no broadening at which the conductivity is level at 300 K.", "Among the checked alloys that were calculated at 100 to 200 µΩ cm, one constant did as well as this method (22%), so a small difference from another such alloy may not be real."]}}, "density_of_states": {"method": "Our sums over the same levels, in r²SCAN without spin, by our plane-wave PAW DFT code, each broadened by exp(−x²/s²) with s = 0.15 eV, and counting both spins.", "known_error": "It wasn't checked against measurements. A measured Sommerfeld coefficient is larger than the bare one, by the electrons' coupling to vibrations and spins.", "at_the_fermi_level_per_ev_and_atom": 0.71}, "run_times": ["r²SCAN ground state and Kubo–Greenwood sums in our DFT code (103 atoms): 357 s on 16 vCPUs (AMD EPYC)."]}